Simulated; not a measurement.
{"formula": "SrCu2GeS4", "space_group": "P3_221", "property": "point defect", "of": {"defect": "Li on Sr's site"}, "method": {"name": "r²SCAN supercell at one k-point, searched from several starting structures in PBEsol, corrected for its size, and set against HSE06's band edges", "program": "VASP 6.6.1, with our DFT code for the band edges and the permittivity, and pydefect 0.10.1 for the correction", "known_error": "Twenty-four acceptors' levels were 0.26 eV from measured ones on average, and mostly too deep; formation energies were 0.5 eV off for Schottky and Frenkel pairs, nearly all in halides, and a like calculation of neutral oxygen vacancies was 0.8 eV off."}, "notes": ["Charges from +1 to −1 were calculated, in a supercell of 72 atoms whose images lie 10.6 Å apart. There, at one mean-value k-point, away from Γ, VASP relaxed nine defect structures with PBEsol, and then, with r²SCAN, the best at each charge that the defect held. A relaxation stops, often at its first step in the second functional, once it is predicted to gain under 4 meV more in the first or 8 meV in the second, and that gain is counted. One that runs out of steps may have up to 50 meV left. The size correction (after Kumagai and Oba) uses a static permittivity of 10.7 to 11.0 by axis.", "Only the nearest neighbours are listed, so longer bonds may be left out.", "The remaining notes are on the crystal's structure and ground state.", "r²SCAN puts Cu's and Ag's filled d levels too high, so such a compound's gap is typically 0.6 to 1.1 eV too narrow, and can close."], "structure": {"cell": {"a": 6.138, "c": 15.208}, "sites": [["Sr", "3a", 0.4454, 0, "2/3"], ["Cu", "6c", 0.0752, 0.4237, 0.5782], ["Ge", "3b", 0.2854, 0, "1/6"], ["S", "6c", 0.0371, 0.5277, 0.948], ["S", "6c", 0.1022, 0.7674, 0.5022]], "relaxed_in": "r²SCAN", "starting_structure": "a measured one from the Crystallography Open Database"}, "values": {"host_band_gap_eV": 2.39, "stable_charges": [0, -1], "transition_levels": [{"charges": "0/-1", "above_valence_band_eV": 0.08, "below_conduction_band_eV": 2.31, "kind": "shallow acceptor"}], "formation_energy_with_fermi_level_at_valence_band_top_eV": {"0": 1.77, "-1": 1.85}, "formation_energy_with_fermi_level_in_mid_gap_eV": 0.66, "growth_for_these_energies": {"favours_the_defect": "most", "chemical_potentials_from_elements_at_0_K_eV": {"Li": -2.2, "Sr": -4.36}, "in_equilibrium_with": ["solid Cu₃GeS₄ from Alexandria", "solid Li₂SrGeS₄"]}}, "ground_state": {"method": "r²SCAN", "program": "our DFT code", "energy_above_hull_meV_per_atom": 0, "magnetic_order": "none"}, "notes_on_the_results": {"notes": ["Aligned by the mean electrostatic potential, HSE06's valence-band top lies 0.65 eV below r²SCAN's, and its conduction-band bottom 0.19 eV above r²SCAN's, whose gap is 1.54 eV with the supercell's settings. Unless it is said below, a deep level stays put while those edges move, so its depth changes by that edge's shift.", "The level (0/−1) is shallow: no deeper state of its hole was found by a search that began in PBEsol, and a hydrogen-like model with a calculated band mass of 0.72 free-electron masses binds it by roughly 0.081 eV.", "At a charge of −1, it has 4 S at 2.69 to 3.00 Å and 6 Cu at 3.17 to 3.91 Å, where Sr had 8 S at 3.11 to 3.20 Å and 6 Cu at 3.38 to 3.76 Å (of which 4 S are now 3.47 to 3.63 Å away), and lies 0.8 Å off the site.", "With the Fermi level less than 0.53 eV below the conduction-band bottom its energy is below zero, so it would form until it had pushed the Fermi level back.", "The remaining notes are on the crystal's structure and ground state.", "The crystal's relaxation began in space group P3_2 with 24 atoms in the primitive cell, and ended within 0.03 Å of the higher symmetry of space group P3_221.", "An estimate puts this formula's other structure higher. It rests on a stored DFT result in ABINIT's r²SCAN, shifted by a fit to the scale of our DFT code's r²SCAN. Only the shift depends on a structure that a learned potential relaxed."]}, "run_times": {"this_property": ["Our DFT code, r²SCAN single point, 2 runs (24 atoms): 23 s (72 k-points) and 28 s (32 k-points) on 4 vCPUs.", "Our DFT code, HSE06 single point with band energies (24 atoms, 32 k-points, bands at 4 k-points): 4.4 min on 16 vCPUs (AMD EPYC).", "Our DFT code, r²SCAN single point with band energies (24 atoms, 50 k-points, bands at 4 k-points): 16 s on 16 vCPUs (AMD EPYC).", "Our DFT code, r²SCAN DFPT Γ-point phonons, permittivity and Born charges with their ground state (24 atoms, 36 k-points, further k-points of its own for the field's response): 4.0 min on 16 vCPUs (Intel Xeon).", "pydefect, finite-size charge corrections, 7 runs: 2 to 3 s each on 4 vCPUs, summing to 15 s.", "Its runs, timed or not, include those on the perfect crystal, and any on an element, but not those behind its hull of competing phases."]}}